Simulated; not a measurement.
{"formula": "RbHoSnTe3", "space_group": "P2_1/m", "property": "band gap", "method": {"name": "HSE06, without phonons or spin–orbit coupling, but for the values that name the coupling", "program": "our DFT code", "known_error": "In our tests on six semiconductors with 4f electrons in the core, HSE06's gap was narrower than the measured one, mostly an edge of absorption, by 0.35 eV on average and by up to 0.6."}, "notes": ["HSE06's band edges were sought on its k-mesh, at points where the ground state's bands lie at or near their edges, and where its own levels pointed to a narrower gap. So a place that symmetry doesn't fix is usually taken from those bands, and is only rough.", "Real 4f levels can lie within the gap, and absorb light below it.", "Coordinates of k are in the reciprocal axes of the conventional cell.", "The remaining notes are on the crystal's structure and ground state.", "Ho is calculated as trivalent, with its 4f electrons held in the core, so their moment and levels are left out. Its PAW file is pslibrary's, regenerated with an added f projector that was set by agreement with VASP.", "The ground state's values with spin–orbit coupling are our DFT code's without it, plus the changes that VASP finds in r²SCAN, since our DFT code can't add it with our PAW files that hold 4f electrons in the core."], "values": {"band_gap_eV": 1.33, "gap_type": "indirect", "valence_top_at": "near k = (0.48, 0.08, −0.45)", "conduction_bottom_at": "near k = (0.07, 0, 0.2)", "least_direct_gap_eV": 1.38, "least_direct_gap_at": "Γ", "band_gap_with_spin_orbit_eV": 1.24, "least_direct_gap_with_spin_orbit_eV": 1.25}, "structure": {"cell": {"a": 9.381, "b": 4.386, "c": 11.666, "beta": 109.28}, "sites": [["Rb", "2e", 0.2208, 0.25, 0.2694], ["Ho", "2e", 0.632, 0.25, 0.1566], ["Sn", "2e", 0.129, 0.25, 0.5534], ["Te", "2e", 0.1212, 0.25, 0.7943], ["Te", "2e", 0.6051, 0.25, 0.8912], ["Te", "2e", 0.6511, 0.25, 0.4282]], "relaxed_in": "r²SCAN+rVV10", "starting_structure": "a calculated one from the Alexandria database"}, "ground_state": {"method": "r²SCAN+rVV10", "program": "our DFT code", "energy_above_hull_meV_per_atom": 22, "band_gap_eV": 1.1, "band_gap_with_spin_orbit_eV": 1.01, "magnetic_order_without_4f_moments": "none"}, "notes_on_the_results": {"notes": ["The gap with spin–orbit coupling is HSE06's, less the 0.09 eV that the coupling takes from the gap in VASP's r²SCAN on this structure. That is only an estimate. The least direct gap with it is estimated in the same way. The coupling can't be added in our DFT code, since our PAW files with 4f electrons in the core are only scalar-relativistic."]}, "run_times": {"this_property": ["Our DFT code, HSE06 single point with band energies (12 atoms, 48 k-points, bands at 4 k-points): 4.9 min on 32 vCPUs (AMD EPYC)."]}}